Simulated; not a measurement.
{"formula": "CeCoPH", "space_group": "P4/nmm", "property": "plasma frequency and Fermi velocity", "method": {"name": "r²SCAN", "program": "The DFT code and BoltzTraP2 26.3.1", "known_error": "In our tests on 28 metals, its plasma frequencies missed the measured ones by 13% in the median and were mostly too high, most of all in the magnets Fe and FeSn, at 1.7 and 2.6 times the measured."}, "notes": ["BoltzTraP2 interpolated the bands from 175 irreducible k-points. The sums over the Fermi surface are at 300 K, without spin–orbit coupling. The plasma frequency is Drude's, unscreened. All electrons are taken to have one mean free path λ, which isn't calculated. Correlations that make electrons heavier are left out.", "These are the figures of the magnetic order that is given, and can change much with that order.", "Where Ce's 4f states lie at the Fermi level, their correlation can make the real velocity and plasma frequency far lower.", "The remaining notes are on the crystal's structure and ground state.", "r²SCAN leaves the 4f electron of trivalent Ce at the Fermi level, which can make an insulator a metal. A partly filled 4f shell has several states in r²SCAN, and a calculation can end in one that is up to 0.1 eV per atom above the lowest.", "r²SCAN can give a metal moments that are too large, or that the real one lacks, and can choose the wrong order."], "structure": {"origin_choice": 2, "cell": {"a": 3.875, "c": 7.614}, "sites": [["Ce", "2c", 0.25, 0.25, 0.3144], ["Co", "2a", 0.75, 0.25, 0], ["P", "2c", 0.25, 0.25, 0.8515], ["H", "2b", 0.75, 0.25, 0.5]], "relaxed_in": "r²SCAN", "starting_structure": "a calculated one from the Alexandria database"}, "values": {"plasma_frequency_eV": 2.33, "rms_fermi_velocity_1e5_m_per_s": 1.82, "resistivity_times_mean_free_path_1e-16_ohm_m2": 26.7, "lowest_plasma_frequency_eV": 2.29, "highest_plasma_frequency_eV": 2.41, "resistivity_times_mean_free_path_along_best_axis_1e-16_ohm_m2": 24.3, "resistivity_times_mean_free_path_along_worst_axis_1e-16_ohm_m2": 33.0, "spin_polarisation_of_current_percent": 95}, "ground_state": {"method": "r²SCAN", "program": "dft", "energy_above_hull_meV_per_atom": 0, "magnetic_order": "ferrimagnetic", "kind_of_order_is_decided_in_this_method": false}, "notes_on_the_results": {"notes": ["The plasma frequency is 2.29 eV in the ab plane and 2.41 along c, with a root mean square of 2.33.", "The resistivity times λ is 24.3 × 10⁻¹⁶ Ω m² in the ab plane and 33.0 along c, with a harmonic mean of 26.7.", "The mean plasma frequency is 2.30 eV for the majority spin and 0.37 eV for the minority spin, which add in squares. In these sums the two spins have 0.31 and 0.59 states per eV and atom, with root-mean-square velocities of 3.06 and 0.35 × 10⁵ m/s. With one relaxation time, the current's spin polarisation is 95%, in favour of the majority spin."]}, "run_times": {"this_property": ["r²SCAN single point with band energies, 3 runs (8 atoms, 784 k-points, spin-polarised): from 19 s (bands at 75 k-points) to 63 s (bands at 320 k-points) on 16 vCPUs (Intel Xeon), summing to 1.9 min.", "BoltzTraP2, band interpolation and Boltzmann transport, 2 runs (8 atoms, 10 bands): 6 s (75 irreducible k-points) and 6 s (175 irreducible k-points) on 4 vCPUs (AMD EPYC).", "Together these used 32 vCPU-minutes."]}}